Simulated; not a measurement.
{"formula": "LiTiO(PO4)", "space_group": "Pnma", "property": "surface energy and band edges", "of": {"face": "(1 0 1)", "terminations": ["O, with 3 Li (out of 4 Li) at 0.22 Å and TiO2 at 0.83 Å beneath it as cut", "O, with Li (out of 4 Li) at 0.22 Å and TiO2 at 0.83 Å beneath it as cut"]}, "method": {"name": "r²SCAN on a slab", "program": "dft"}, "notes": ["The cut isn't flat, but goes round some atoms.", "The cut breaks 18.2 Li–O (2.05 to 2.20 Å) and 6.1 Ti–O (2.06 to 2.23 Å) bonds per nm², for the two new faces together.", "The slab's two sides differ, so its energy and stress are their means, and any pair of numbers is in the order of the terminations.", "The slab is bare and stoichiometric. A learned potential (PET-OMat) chose its cut.", "The remaining notes are on the crystal's structure and ground state.", "In a wide-gap oxide of Ti, V, Nb, Ta, Mo or W, the gap in r²SCAN is typically 0 to 15% below the measured edge of absorption, by our tests."], "caution": "Some of these results are doubtful; see the notes after them.", "values": {"mean_surface_energy_J_per_m2": null, "ionisation_energy_eV": null, "electron_affinity_eV": null}, "structure": {"cell": {"a": 7.377, "b": 6.385, "c": 7.244}, "sites": [["Li", "4a", 0, 0, 0], ["Ti", "4c", 0.1654, 0.25, 0.2796], ["P", "4c", 0.374, 0.25, 0.8714], ["O", "4c", 0.0489, 0.25, 0.5141], ["O", "4c", 0.206, 0.25, 0.9984], ["O", "4c", 0.3889, 0.25, 0.3456], ["O", "8d", 0.1282, 0.5563, 0.2464]], "relaxed_in": "r²SCAN", "starting_structure": "a measured one from the Crystallography Open Database", "slab": {"atoms": 96, "thickness_A": 15.5, "surface_cell": {"a": 6.38, "b": 10.34, "gamma": 90.0}}}, "ground_state": {"method": "r²SCAN", "program": "dft", "energy_above_hull_meV_per_atom": 0, "magnetic_order": "none"}, "notes_on_the_results": {"notes": ["As cut, the slab has an electric field inside, from a polar cut or from charge that passes between its sides, and it wasn't relaxed. Another termination of this face needn't have one. Such a field tilts a slab's levels, and makes its energy depend on its thickness. So its figures are unreliable, and none is given as a value."], "on_the_method": {"known_error": "None applies, since it gives no value."}}, "run_times": {"this_property": ["The learned potential PET-OMat, first guess at the structure, which DFT may not use (32 atoms): 14 s on 4 vCPUs (AMD EPYC).", "The learned potential PET-OMat, screening and relaxations of candidate slabs, 5 runs: from 4.1 min (at most 128 atoms, 1 face) to 16 min (at most 128 atoms, 12 faces) on 16 vCPUs (Intel Xeon), summing to 34 min.", "r²SCAN relaxation in a fixed cell, 6 runs (9 k-points, cell with vacuum): from 36 s (64 atoms, 11 steps) to 66 s (64 atoms, 7 steps) on 16 vCPUs, summing to 4.8 min.", "r²SCAN single point, 9 runs: from 11 s (64 atoms, 9 k-points, cell with vacuum) to 8.4 min (96 atoms, 54 k-points, cell with vacuum) on 16 vCPUs, summing to 16 min.", "r²SCAN single point, 7 runs: from 18 s (32 atoms, 48 k-points) to 65 s (64 atoms, 4 k-points, cell with vacuum) on 4 vCPUs (Intel Xeon), summing to 4.2 min.", "r²SCAN single point with band energies, 3 runs (96 atoms, bands at 16 k-points, cell with vacuum): from 91 s (9 k-points) to 3.0 min (12 k-points) on 16 vCPUs (Intel Xeon), summing to 7.0 min.", "r²SCAN single point with band energies, 2 runs (32 atoms, bands at 1 k-point): 15 s (3×3×3 k-mesh) and 20 s (36 k-points) on 4 vCPUs (Intel Xeon).", "HSE06 single point with band energies (32 atoms, 3×3×3 k-mesh, bands at 2 k-points): 35 s on 16 vCPUs (Intel Xeon).", "HSE06 single point, 3 runs (64 atoms, 4 k-points, cell with vacuum): 44 s to 1.9 min each on 16 vCPUs, summing to 3.8 min.", "Together these used 18 vCPU-hours.", "These runs were for 4 cuts of its faces together."]}}